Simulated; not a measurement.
{"material": "amorphous Y₃₉Ta₃₆Ti₂₅ oxide", "nominal_atomic_percent": {"O": 66.5, "Ta": 12.06, "Ti": 8.38, "Y": 13.07}, "how_its_cells_were_made": "The learned potential PET-MAD-S 1.6 cooled 6 melts of about 100 atoms (starting temperature 4000 to 4500 K) at 88 to 290 K/ps, with its pressure corrected to DFT's, to 45% of their starting temperature, and then to 300 K in a few ps. VASP, in r²SCAN+rVV10 without spin, then relaxed each glass's atoms and volume at 0 K. Springs kept the hot anions from pairing. So fast a quench leaves more disorder than a real glass has, and the composition may really crystallise or unmix.", "cells": 6, "density": {"method": "The volume that VASP's r²SCAN+rVV10 gave after the learned potential's quench.", "known_error": "It was 4% from the measured density (root mean square) in 45 oxide glasses and dense films.", "g_per_cm3": 6.21}, "thermal_conductivity": {"method": "Calculated by the harmonic theory of Allen and Feldman, in r²SCAN+rVV10 without spin, by our plane-wave PAW DFT code. That relaxed each cell's atoms again at its volume, to 0.003 eV/Å, and found its force constants by perturbation theory, at 500 eV and Γ. They were interpolated to 4×4×4 wavevectors, with the long-ranged forces of the Born charges. A mode's diffusivity sums its couplings to the others by the heat flux, and we gave that sum's delta function a Gaussian's standard deviation of 1.1 to 1.2 meV, which is four spacings of the lower half of the modes. The modes have Bose–Einstein statistics, and the structure is frozen at every temperature. Anharmonicity, the long free paths of sound waves, any electrons' heat and a film's interfaces are left out.", "known_error": "It usually reads low, and it failed its check on films. For about 55 bulk oxide glasses at room temperature, it gave a median 0.8 of the measured value, and 0.65 to 1.1 for eight in ten. About a quarter of those were measured as diffusivities, which we multiplied by our own heat capacities. For 19 oxide and nitride films the median was 0.8 too, but that range was 0.5 to 1.6, and it predicted the changes between one laboratory's films no better than assuming none. In–Zn and In–Ga–Zn oxides read 0.45 to 0.75, and no oxide of Hf or Zr could be checked. Other temperatures are nearly unchecked, and the cold values can be much lower still, as Si₃N₄'s was at 100 K.", "numerical_tests": "In tests on three to fourteen oxide cells each, other k-points, a higher cutoff or HSE06 moved the value at 300 K by under 2%. Twice the atoms moved Al₂O₃'s by 2%, and SiO₂'s by −1 ± 8%. VASP's force constants, with our own sum, agreed within 3% in two cells.", "cautions": ["Some of these results are doubtful; see the notes after them."], "at_300_k_w_per_m_k": 0.832, "its_standard_error_over_the_cells": 0.01, "by_cell_at_300_k_w_per_m_k": {"1": 0.863, "2": 0.87, "3": 0.827, "4": 0.82, "5": 0.818, "6": 0.792}, "thermal_diffusivity_at_300_k_mm2_per_s": 0.344, "by_temperature_w_per_m_k": {"100 K": 0.417, "150 K": 0.575, "200 K": 0.69, "250 K": 0.772, "300 K": 0.832, "400 K": 0.906, "500 K": 0.948, "600 K": 0.974}, "notes_on_the_results": {"cautions": ["In cells 2 and 5, some interpolated modes away from Γ are imaginary, and are left out.", "In cell 5, halving or doubling the Gaussian changes the value at 100 K by 11%."]}}, "minimum_thermal_conductivity": {"method": "Cahill and Pohl's formula, for comparison, with the speeds of sound from Voigt's averages of VASP's r²SCAN+rVV10 elastic constants. For those a learned potential proposed how the ions follow a strain.", "known_error": "For about 75 oxides and nitrides, the value at 300 K was a median 1.0 times the measured one, and 0.7 to 1.6 for eight in ten. Such cells' Young's moduli average about a fifth under the measured ones, so the speeds are probably a tenth low.", "longitudinal_and_transverse_speeds_km_per_s": [4.92, 2.53], "at_300_k_w_per_m_k": 0.91, "at_high_temperature_w_per_m_k": 1.0}, "thermodynamics": {"method": "Our harmonic sums over the same r²SCAN+rVV10 modes of our DFT code, at constant volume.", "known_error": "They weren't checked against measurements. They leave out anharmonicity, expansion, the glass transition and the configurational entropy.", "heat_capacity_j_per_g_k": {"100 K": 0.161, "150 K": 0.243, "200 K": 0.307, "250 K": 0.354, "300 K": 0.389, "400 K": 0.435, "500 K": 0.461, "600 K": 0.477}, "vibrational_entropy_at_300_k_j_per_k_and_mole_of_atoms": 19.8, "zero_point_energy_mev_per_atom": 69.2}, "vibrations": {"method": "Our sums over the same harmonic r²SCAN+rVV10 modes and Allen–Feldman diffusivities of our DFT code, with the cells pooled. A participation ratio is 1 where all atoms share a mode's energy equally.", "known_error": "They weren't checked against measurements. In four cells of various glasses, VASP's wavenumbers agreed within about 5 cm⁻¹ (root mean square). So small a cell describes the lowest band poorly, and overstates a localised mode's participation ratio.", "columns": ["per cent of the modes", "their mean diffusivity in mm²/s", "per cent of the conductivity at 300 K", "their mean participation ratio at Γ", "per cent of the infrared intensity at Γ, by the Born charges of every cell"], "by_wavenumber_per_cm": {"0 to 50": [1.9, 0.832, 6.0, 0.17, 0.2], "50 to 100": [7.0, 0.522, 14.0, 0.25, 0.9], "100 to 150": [9.1, 0.42, 14.4, 0.29, 2.1], "150 to 200": [9.1, 0.367, 12.2, 0.37, 3.8], "200 to 250": [8.9, 0.321, 10.0, 0.41, 6.5], "250 to 300": [8.3, 0.304, 8.4, 0.42, 8.8], "300 to 350": [7.8, 0.295, 7.3, 0.4, 10.4], "350 to 400": [7.4, 0.282, 6.2, 0.36, 10.0], "400 to 450": [6.7, 0.267, 5.0, 0.34, 9.5], "450 to 500": [6.2, 0.268, 4.3, 0.32, 7.8], "500 to 550": [5.2, 0.248, 3.0, 0.27, 7.4], "550 to 600": [4.4, 0.249, 2.3, 0.24, 8.2], "600 to 650": [4.2, 0.267, 2.2, 0.23, 8.2], "650 to 700": [3.7, 0.273, 1.8, 0.23, 5.5], "700 to 750": [2.5, 0.307, 1.2, 0.22, 4.2], "750 to 800": [2.3, 0.281, 0.9, 0.2, 2.4], "800 to 850": [2.7, 0.173, 0.6, 0.16, 2.1], "850 to 900": [1.8, 0.126, 0.2, 0.1, 1.4], "900 to 950": [0.7, 0.083, 0.1, 0.05, 0.6], "950 to 1000": [0.1, 0.005, 0.0, 0.04, 0.0]}}, "dielectric_response": {"method": "Perturbation theory in r²SCAN+rVV10 by our DFT code, on a shifted 2×2×2 mesh, with the ions' part from the harmonic modes at Γ. One soft mode can dominate that part in a cell, so these are medians over every cell.", "known_error": "These weren't themselves checked against measurements. In 356 oxide cells both constants were a median 2% above those of a method in VASP, whose static constant erred by about 25% against measured oxides. That one was 1.6 to 1.8 times too high for five of nine films with much La or Zr, and only 0.4 to 0.6 of the four highest measured constants, those of Nb₂O₅, SrTa₂O₆, LaLuO₃ and a bismuth borate.", "electronic_dielectric_constant": 4.38, "static_dielectric_constant": 22.0, "mean_born_charges_e": {"O": -2.42, "Ta": 5.82, "Ti": 4.54, "Y": 4.06}}, "notes_on_the_results": {"remarks": ["1 of the 6 melts showed Bragg peaks at first, and ended amorphous only when cooled again, faster."]}, "run_times": ["r²SCAN+rVV10 relaxation, perturbation theory with a field and Allen–Feldman sums in our DFT code, 6 runs (96 to 104 atoms): 464 to 603 s each on 16 vCPUs (AMD EPYC)."]}